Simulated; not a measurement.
{"material": "amorphous Ga₀.₆Al₀.₄O₁.₅ on 3C-SiC", "family": "amorphous insulators on silicon, germanium and other cubic channels", "design": {"channel": "3C-SiC", "host": "Ga", "guest": "Al", "share": 0.4, "nitrogen": 0}, "what": "one periodic stack of amorphous Ga₀.₆Al₀.₄O₁.₅ and 3C-SiC(001), with two interfaces", "formula": "Al16Ga24C60O80Si70", "method": "A stack is periodic, with two abrupt interfaces on 3C-SiC(001), and has no native oxide, interlayer, hydrogen or fixed charge. Both of the channel's faces end in Si. The insulator has just enough extra anions to take the electrons of the faces' cut bonds. The insulator was melted and quenched between the faces by the learned potential PET-MAD, with every mass set to 25 u, under restraints that keep the channel whole, its back bonds free of anions, the anions apart and the film unpolarised. Then r²SCAN relaxed it for up to about eight steps at one k-point, with the channel's inner planes held, and lined up the two sides by the potentials at their atoms. The insulator's edges are medians over 6 cells of the glass alone, which PET-MAD quenched and r²SCAN relaxed. They are from PBE0 with 1/ε∞ of exact exchange, in one snapshot of PET-MAD's zero-point and 300 K vibrations. The channel's edges are HSE06's at r²SCAN's lattice, with the valence edge raised as spin–orbit coupling raises r²SCAN's. The code is our DFT code, but for the channel's lattice and spin–orbit shift and the glass's ε∞, which are VASP's.", "check_against_measurements": {"summary": "This method failed its check, against internal photoemission from one group on 12 channels and photoemission from seven groups on silicon. Between channels, a change in the insulator's conduction edge over the channel's valence edge was 0.68 eV off (root mean square), where 0.5 was allowed and predicting no change gives 0.70. A change of insulator was 0.69 eV off for electrons, against 0.64, and 0.87 for holes, against 0.92. Without silica, both were about twice as far off as predicting no change. Against internal photoemission, the conduction edges of insulators other than silica lay 0.5 eV too low on silicon, on average, and 0.5 eV too high on germanium. Barriers for holes were 0.7 eV too high on average, and Al₂O₃'s and HfO₂'s on silicon 0.9 to 2.3 eV too high. Nine of the alloy channels weren't compared, SiGe among them. The channel's gap, which the barrier for electrons subtracts, is unchecked, as are the density, the permittivity and the bonds.", "properties": {}}, "caveats": ["The potential feels no long-range field, and it sets where the ions near the interface end up, and so the interface's dipole. Melting eight pairs again in r²SCAN moved their mean barriers by up to 0.7 eV, and the standard errors leave that out.", "A stack has a gap if r²SCAN gives it over 0.3 eV at its one k-point. The others are averaged in, and the mean is unsound if they are the majority.", "By our own rule, a cell is partly crystallised if its cations' strongest Bragg peak is over half a perfect crystal's. Glassy ones have 0.15 to 0.4 of it, and some lie between.", "The hybrid's gaps of these glasses can miss those of real films by about 2 eV either way. Silica's is 9.9 eV against a measured 8.9 (Afanas'ev and Stesmans, 2000)."], "this_stack": {"electron_barrier_ev": 1.545, "hole_barrier_ev": 1.618, "r2scan_gap_at_one_k_point_ev": 2.512}, "mean_of_all_stacks": {"electron_barrier_ev": 0.498, "hole_barrier_ev": 2.665, "percent_with_a_gap": 100.0}, "partly_crystallised": false, "strongest_bragg_peak_of_the_cations": 0.204, "mean_atom_of_the_channel_faces": {"bonds_to_insulator_anions": 2.05, "bonds_to_insulator_cations": 0.0, "bonds_along_the_face": 0.0, "share_with_under_four_bonds": 0.0}, "largest_force_left_ev_angstrom": 0.093, "quench_ps": 14.7, "structure_from_learned_potential": {"lattice_angstrom": [[8.708, 4.354, 0.0], [-4.354, 8.708, 0.0], [0.0, 0.0, 32.21]], "sites_fractional": [["Si", 0.9891, 0.9936, 0.4029], ["Si", 0.2898, 0.1106, 0.4157], ["Si", 0.217, 0.4242, 0.4093], ["Si", 0.499, 0.4987, 0.399], ["Si", 0.4151, 0.8061, 0.4031], ["Si", 0.7002, 0.8993, 0.4039], ["Si", 0.5912, 0.195, 0.4017], ["Si", 0.8749, 0.2813, 0.4076], ["Si", 0.7755, 0.5862, 0.4092], ["Si", 0.1295, 0.7223, 0.4082], ["C", 0.2424, 0.2563, 0.3772], ["C", 0.3485, 0.9592, 0.3744], ["C", 0.4534, 0.6537, 0.3689], ["C", 0.5483, 0.3459, 0.3686], ["C", 0.6485, 0.0466, 0.3701], ["C", 0.7538, 0.7435, 0.3739], ["C", 0.8478, 0.4449, 0.3754], ["C", 0.9412, 0.1472, 0.3712], ["C", 0.0535, 0.8509, 0.3705], ["C", 0.1523, 0.5609, 0.3738], ["Si", 0.0971, 0.2018, 0.34], ["Si", 0.2025, 0.9041, 0.3384], ["Si", 0.2998, 0.6031, 0.3373], ["Si", 0.3934, 0.2978, 0.3383], ["Si", 0.4957, 0.001, 0.3381], ["Si", 0.6037, 0.7004, 0.3371], ["Si", 0.7007, 0.3984, 0.3374], ["Si", 0.7972, 0.0983, 0.3367], ["Si", 0.9032, 0.7964, 0.3386], ["Si", 0.0006, 0.5013, 0.3405], ["C", 0.15, 0.05, 0.3041], ["C", 0.45, 0.15, 0.3041], ["C", 0.35, 0.45, 0.3041], ["C", 0.65, 0.55, 0.3041], ["C", 0.55, 0.85, 0.3041], ["C", 0.85, 0.95, 0.3041], ["C", 0.75, 0.25, 0.3041], ["C", 0.05, 0.35, 0.3041], ["C", 0.95, 0.65, 0.3041], ["C", 0.25, 0.75, 0.3041], ["Si", 0.0, 0.0, 0.2704], ["Si", 0.3, 0.1, 0.2704], ["Si", 0.2, 0.4, 0.2704], ["Si", 0.5, 0.5, 0.2704], ["Si", 0.4, 0.8, 0.2704], ["Si", 0.7, 0.9, 0.2704], ["Si", 0.6, 0.2, 0.2704], ["Si", 0.9, 0.3, 0.2704], ["Si", 0.8, 0.6, 0.2704], ["Si", 0.1, 0.7, 0.2704], ["C", 0.25, 0.25, 0.2366], ["C", 0.35, 0.95, 0.2366], ["C", 0.45, 0.65, 0.2366], ["C", 0.55, 0.35, 0.2366], ["C", 0.65, 0.05, 0.2366], ["C", 0.75, 0.75, 0.2366], ["C", 0.85, 0.45, 0.2366], ["C", 0.95, 0.15, 0.2366], ["C", 0.05, 0.85, 0.2366], ["C", 0.15, 0.55, 0.2366], ["Si", 0.1, 0.2, 0.2028], ["Si", 0.2, 0.9, 0.2028], ["Si", 0.3, 0.6, 0.2028], ["Si", 0.4, 0.3, 0.2028], ["Si", 0.5, 1.0, 0.2028], ["Si", 0.6, 0.7, 0.2028], ["Si", 0.7, 0.4, 0.2028], ["Si", 0.8, 0.1, 0.2028], ["Si", 0.9, 0.8, 0.2028], ["Si", 1.0, 0.5, 0.2028], ["C", 0.15, 0.05, 0.169], ["C", 0.45, 0.15, 0.169], ["C", 0.35, 0.45, 0.169], ["C", 0.65, 0.55, 0.169], ["C", 0.55, 0.85, 0.169], ["C", 0.85, 0.95, 0.169], ["C", 0.75, 0.25, 0.169], ["C", 0.05, 0.35, 0.169], ["C", 0.95, 0.65, 0.169], ["C", 0.25, 0.75, 0.169], ["Si", 0.0, 0.0, 0.1352], ["Si", 0.3, 0.1, 0.1352], ["Si", 0.2, 0.4, 0.1352], ["Si", 0.5, 0.5, 0.1352], ["Si", 0.4, 0.8, 0.1352], ["Si", 0.7, 0.9, 0.1352], ["Si", 0.6, 0.2, 0.1352], ["Si", 0.9, 0.3, 0.1352], ["Si", 0.8, 0.6, 0.1352], ["Si", 0.1, 0.7, 0.1352], ["C", 0.25, 0.25, 0.1014], ["C", 0.35, 0.95, 0.1014], ["C", 0.45, 0.65, 0.1014], ["C", 0.55, 0.35, 0.1014], ["C", 0.65, 0.05, 0.1014], ["C", 0.75, 0.75, 0.1014], ["C", 0.85, 0.45, 0.1014], ["C", 0.95, 0.15, 0.1014], ["C", 0.05, 0.85, 0.1014], ["C", 0.15, 0.55, 0.1014], ["Si", 0.0997, 0.2011, 0.068], ["Si", 0.2, 0.901, 0.0678], ["Si", 0.2999, 0.601, 0.0677], ["Si", 0.3996, 0.3009, 0.0679], ["Si", 0.4994, 0.0006, 0.0678], ["Si", 0.5993, 0.7008, 0.0676], ["Si", 0.6998, 0.4008, 0.0679], ["Si", 0.7996, 0.1008, 0.0679], ["Si", 0.8997, 0.8005, 0.0679], ["Si", 0.9997, 0.5008, 0.0679], ["C", 0.1502, 0.0512, 0.0339], ["C", 0.4494, 0.1504, 0.0336], ["C", 0.3498, 0.451, 0.0337], ["C", 0.6496, 0.5509, 0.0338], ["C", 0.5479, 0.8519, 0.033], ["C", 0.849, 0.9509, 0.0342], ["C", 0.7497, 0.2509, 0.034], ["C", 0.0499, 0.3508, 0.034], ["C", 0.9499, 0.6509, 0.034], ["C", 0.2499, 0.7523, 0.0331], ["Si", 0.9985, 0.0013, 0.0017], ["Si", 0.298, 0.1053, 0.0015], ["Si", 0.1987, 0.4029, 0.0014], ["Si", 0.5003, 0.5001, 0.0012], ["Si", 0.3997, 0.7984, 0.0003], ["Si", 0.7002, 0.9014, 0.001], ["Si", 0.6006, 0.2007, 0.0013], ["Si", 0.8997, 0.301, 0.0015], ["Si", 0.8, 0.6011, 0.0014], ["Si", 0.0985, 0.7018, 0.0008], ["Ga", 0.8068, 0.4844, 0.504], ["Ga", 0.9188, 0.9475, 0.5505], ["Al", 0.5949, 0.3635, 0.7113], ["O", 0.2494, 0.2524, 0.9778], ["O", 0.515, 0.491, 0.8098], ["Al", 0.9309, 0.7274, 0.489], ["Ga", 0.1458, 0.8777, 0.8459], ["O", 0.192, 0.8204, 0.898], ["Al", 0.512, 0.0812, 0.7481], ["O", 0.7046, 0.4695, 0.7423], ["O", 0.3973, 0.1593, 0.5673], ["O", 0.1272, 0.3268, 0.5253], ["O", 0.7116, 0.5359, 0.6359], ["O", 0.1932, 0.3514, 0.731], ["Ga", 0.4257, 0.3405, 0.798], ["O", 0.6631, 0.8296, 0.6556], ["O", 0.1489, 0.5516, 0.9784], ["O", 0.5579, 0.8506, 0.4289], ["O", 0.2058, 0.5112, 0.6589], ["O", 0.7879, 0.8271, 0.5089], ["O", 0.1754, 0.071, 0.8643], ["Ga", 0.6739, 0.8534, 0.755], ["O", 0.5952, 0.144, 0.514], ["O", 0.5197, 0.7879, 0.5752], ["O", 0.3446, 0.9566, 0.9731], ["O", 0.843, 0.9513, 0.4278], ["O", 0.5086, 0.2607, 0.7494], ["O", 0.2668, 0.1712, 0.4687], ["O", 0.9138, 0.2635, 0.7596], ["O", 0.8407, 0.5925, 0.4562], ["O", 0.4617, 0.1471, 0.43], ["Ga", 0.4156, 0.1894, 0.5039], ["Ga", 0.9657, 0.8608, 0.6955], ["O", 0.8349, 0.3214, 0.5285], ["Ga", 0.4942, 0.8681, 0.6265], ["O", 0.1604, 0.2217, 0.5998], ["Ga", 0.0801, 0.1929, 0.4832], ["Ga", 0.2974, 0.6215, 0.6196], ["O", 0.0255, 0.8013, 0.8136], ["Al", 0.2219, 0.9414, 0.7575], ["O", 0.1429, 0.4562, 0.4527], ["Ga", 0.6776, 0.7495, 0.5482], ["O", 0.6257, 0.5403, 0.4281], ["O", 0.0375, 0.7498, 0.4476], ["Al", 0.8798, 0.4238, 0.7395], ["O", 0.4157, 0.3782, 0.5119], ["Al", 0.7796, 0.154, 0.5155], ["O", 0.9551, 0.5796, 0.5235], ["O", 0.0368, 0.8081, 0.5302], ["O", 0.3107, 0.9788, 0.6295], ["Al", 0.001, 0.6658, 0.5703], ["O", 0.571, 0.0512, 0.6238], ["O", 0.9455, 0.0807, 0.5062], ["Al", 0.2866, 0.0742, 0.6751], ["Al", 0.5903, 0.1275, 0.5737], ["Al", 0.2304, 0.0429, 0.582], ["O", 0.677, 0.2565, 0.6752], ["Al", 0.2091, 0.1801, 0.8208], ["O", 0.0016, 0.5051, 0.5986], ["Ga", 0.3009, 0.9646, 0.9054], ["O", 0.5501, 0.3504, 0.9783], ["O", 0.1413, 0.0973, 0.7759], ["O", 0.0478, 0.8524, 0.9791], ["O", 0.7502, 0.7512, 0.9785], ["O", 0.1237, 0.0424, 0.4295], ["Al", 0.2969, 0.3898, 0.6891], ["Ga", 0.3376, 0.2916, 0.6054], ["Ga", 0.6983, 0.0349, 0.6658], ["O", 0.6428, 0.0085, 0.7191], ["O", 0.6505, 0.0514, 0.9784], ["Ga", 0.063, 0.2058, 0.7335], ["O", 0.8855, 0.009, 0.6665], ["Ga", 0.0016, 0.1215, 0.6343], ["O", 0.0474, 0.9971, 0.5921], ["O", 0.3055, 0.6313, 0.5161], ["O", 0.8499, 0.4509, 0.9785], ["Ga", 0.5247, 0.45, 0.554], ["O", 0.1745, 0.7137, 0.5884], ["O", 0.9366, 0.7028, 0.6635], ["O", 0.5688, 0.974, 0.7905], ["O", 0.2752, 0.9639, 0.5353], ["O", 0.2699, 0.6332, 0.7494], ["O", 0.8579, 0.8247, 0.7413], ["O", 0.4644, 0.9758, 0.8821], ["O", 0.3562, 0.0236, 0.7247], ["Ga", 0.0044, 0.3371, 0.5692], ["O", 0.2303, 0.3659, 0.8108], ["Ga", 0.167, 0.4958, 0.7696], ["O", 0.3733, 0.4516, 0.4274], ["Al", 0.4435, 0.988, 0.829], ["O", 0.8372, 0.7488, 0.5865], ["O", 0.135, 0.874, 0.7158], ["Ga", 0.4048, 0.6577, 0.711], ["O", 0.7379, 0.7017, 0.7987], ["O", 0.6114, 0.31, 0.5859], ["O", 0.9643, 0.2846, 0.4484], ["O", 0.9499, 0.151, 0.9786], ["O", 0.9354, 0.4085, 0.6887], ["Al", 0.7725, 0.7017, 0.6371], ["Ga", 0.2441, 0.4668, 0.5002], ["O", 0.7234, 0.2418, 0.43], ["Ga", 0.2333, 0.7872, 0.5335], ["O", 0.2825, 0.7546, 0.4293], ["Al", 0.6203, 0.5847, 0.7782], ["O", 0.1151, 0.1346, 0.6823], ["O", 0.3867, 0.4721, 0.5948], ["O", 0.9802, 0.5506, 0.7683], ["O", 0.4539, 0.4726, 0.6991], ["O", 0.3569, 0.2443, 0.6618], ["O", 0.4503, 0.6502, 0.9778], ["O", 0.7622, 0.0556, 0.5631], ["O", 0.5486, 0.7125, 0.7436], ["O", 0.655, 0.5629, 0.5317], ["Al", 0.9115, 0.7165, 0.7837], ["O", 0.2986, 0.8976, 0.8068], ["Ga", 0.7374, 0.3552, 0.6292], ["Ga", 0.0151, 0.5283, 0.6557], ["O", 0.3937, 0.1634, 0.818], ["O", 0.3949, 0.7273, 0.657], ["O", 0.894, 0.2589, 0.6117]]}, "structure_after_r2scan": {"lattice_angstrom": [[8.708, 4.354, 0.0], [-4.354, 8.708, 0.0], [0.0, 0.0, 32.21]], "sites_fractional": [["Si", 0.9858, 0.9947, 0.4024], ["Si", 0.3003, 0.1003, 0.4156], ["Si", 0.2258, 0.4049, 0.4078], ["Si", 0.5019, 0.5018, 0.3987], ["Si", 0.415, 0.8042, 0.4026], ["Si", 0.6996, 0.8992, 0.4033], ["Si", 0.5918, 0.198, 0.3991], ["Si", 0.8723, 0.2836, 0.409], ["Si", 0.7812, 0.5829, 0.4101], ["Si", 0.1292, 0.7194, 0.4079], ["C", 0.2495, 0.2485, 0.3752], ["C", 0.3494, 0.9558, 0.3739], ["C", 0.4538, 0.6542, 0.3685], ["C", 0.5483, 0.3496, 0.3676], ["C", 0.6492, 0.0466, 0.3692], ["C", 0.7556, 0.7427, 0.3742], ["C", 0.8491, 0.4439, 0.3751], ["C", 0.9415, 0.1505, 0.372], ["C", 0.0542, 0.8507, 0.371], ["C", 0.1521, 0.5529, 0.3761], ["Si", 0.0989, 0.201, 0.3401], ["Si", 0.2025, 0.9036, 0.3385], ["Si", 0.2997, 0.6015, 0.338], ["Si", 0.3952, 0.2976, 0.3376], ["Si", 0.4964, 0.0006, 0.3379], ["Si", 0.6049, 0.7001, 0.3374], ["Si", 0.7018, 0.3992, 0.3373], ["Si", 0.798, 0.0996, 0.3368], ["Si", 0.9033, 0.7964, 0.3389], ["Si", 0.0008, 0.4996, 0.3409], ["C", 0.15, 0.05, 0.3041], ["C", 0.45, 0.15, 0.3041], ["C", 0.35, 0.45, 0.3041], ["C", 0.65, 0.55, 0.3041], ["C", 0.55, 0.85, 0.3041], ["C", 0.85, 0.95, 0.3041], ["C", 0.75, 0.25, 0.3041], ["C", 0.05, 0.35, 0.3041], ["C", 0.95, 0.65, 0.3041], ["C", 0.25, 0.75, 0.3041], ["Si", 0.0, 0.0, 0.2704], ["Si", 0.3, 0.1, 0.2704], ["Si", 0.2, 0.4, 0.2704], ["Si", 0.5, 0.5, 0.2704], ["Si", 0.4, 0.8, 0.2704], ["Si", 0.7, 0.9, 0.2704], ["Si", 0.6, 0.2, 0.2704], ["Si", 0.9, 0.3, 0.2704], ["Si", 0.8, 0.6, 0.2704], ["Si", 0.1, 0.7, 0.2704], ["C", 0.25, 0.25, 0.2366], ["C", 0.35, 0.95, 0.2366], ["C", 0.45, 0.65, 0.2366], ["C", 0.55, 0.35, 0.2366], ["C", 0.65, 0.05, 0.2366], ["C", 0.75, 0.75, 0.2366], ["C", 0.85, 0.45, 0.2366], ["C", 0.95, 0.15, 0.2366], ["C", 0.05, 0.85, 0.2366], ["C", 0.15, 0.55, 0.2366], ["Si", 0.1, 0.2, 0.2028], ["Si", 0.2, 0.9, 0.2028], ["Si", 0.3, 0.6, 0.2028], ["Si", 0.4, 0.3, 0.2028], ["Si", 0.5, 1.0, 0.2028], ["Si", 0.6, 0.7, 0.2028], ["Si", 0.7, 0.4, 0.2028], ["Si", 0.8, 0.1, 0.2028], ["Si", 0.9, 0.8, 0.2028], ["Si", 1.0, 0.5, 0.2028], ["C", 0.15, 0.05, 0.169], ["C", 0.45, 0.15, 0.169], ["C", 0.35, 0.45, 0.169], ["C", 0.65, 0.55, 0.169], ["C", 0.55, 0.85, 0.169], ["C", 0.85, 0.95, 0.169], ["C", 0.75, 0.25, 0.169], ["C", 0.05, 0.35, 0.169], ["C", 0.95, 0.65, 0.169], ["C", 0.25, 0.75, 0.169], ["Si", 0.0, 0.0, 0.1352], ["Si", 0.3, 0.1, 0.1352], ["Si", 0.2, 0.4, 0.1352], ["Si", 0.5, 0.5, 0.1352], ["Si", 0.4, 0.8, 0.1352], ["Si", 0.7, 0.9, 0.1352], ["Si", 0.6, 0.2, 0.1352], ["Si", 0.9, 0.3, 0.1352], ["Si", 0.8, 0.6, 0.1352], ["Si", 0.1, 0.7, 0.1352], ["C", 0.25, 0.25, 0.1014], ["C", 0.35, 0.95, 0.1014], ["C", 0.45, 0.65, 0.1014], ["C", 0.55, 0.35, 0.1014], ["C", 0.65, 0.05, 0.1014], ["C", 0.75, 0.75, 0.1014], ["C", 0.85, 0.45, 0.1014], ["C", 0.95, 0.15, 0.1014], ["C", 0.05, 0.85, 0.1014], ["C", 0.15, 0.55, 0.1014], ["Si", 0.0999, 0.2006, 0.0676], ["Si", 0.2002, 0.9004, 0.0675], ["Si", 0.3001, 0.6001, 0.0675], ["Si", 0.3997, 0.3001, 0.0676], ["Si", 0.4995, 0.9999, 0.0675], ["Si", 0.5998, 0.6998, 0.0675], ["Si", 0.7001, 0.4001, 0.0676], ["Si", 0.7998, 0.1001, 0.0676], ["Si", 0.8999, 0.8001, 0.0675], ["Si", 0.9999, 0.5005, 0.0675], ["C", 0.1504, 0.0502, 0.0334], ["C", 0.4492, 0.1491, 0.0332], ["C", 0.3499, 0.4499, 0.0336], ["C", 0.6499, 0.5498, 0.0336], ["C", 0.5485, 0.8508, 0.033], ["C", 0.8492, 0.9503, 0.0338], ["C", 0.7498, 0.2501, 0.0338], ["C", 0.0499, 0.3502, 0.0337], ["C", 0.9503, 0.6505, 0.0335], ["C", 0.25, 0.7513, 0.0329], ["Si", 0.9985, 0.0007, 0.0011], ["Si", 0.2975, 0.1058, 0.001], ["Si", 0.1988, 0.4023, 0.001], ["Si", 0.5008, 0.4979, 0.001], ["Si", 0.4013, 0.794, 0.0007], ["Si", 0.7004, 0.9001, 0.0006], ["Si", 0.6008, 0.1996, 0.001], ["Si", 0.8996, 0.3005, 0.0011], ["Si", 0.8001, 0.6001, 0.001], ["Si", 0.0991, 0.701, 0.0001], ["Ga", 0.8523, 0.418, 0.499], ["Ga", 0.9505, 0.9024, 0.5494], ["Al", 0.6348, 0.3043, 0.7146], ["O", 0.249, 0.2522, 0.9773], ["O", 0.5551, 0.4326, 0.8122], ["Al", 0.9505, 0.6823, 0.4904], ["Ga", 0.1828, 0.8236, 0.8496], ["O", 0.2257, 0.7746, 0.902], ["Al", 0.549, 0.0215, 0.7513], ["O", 0.7447, 0.4108, 0.7453], ["O", 0.4279, 0.1027, 0.5695], ["O", 0.1509, 0.2784, 0.5268], ["O", 0.7491, 0.472, 0.6419], ["O", 0.234, 0.2941, 0.7337], ["Ga", 0.4666, 0.2811, 0.8013], ["O", 0.6976, 0.7671, 0.6575], ["O", 0.1493, 0.5502, 0.978], ["O", 0.5569, 0.852, 0.4279], ["O", 0.2427, 0.4485, 0.6592], ["O", 0.8141, 0.7813, 0.5134], ["O", 0.2085, 0.0231, 0.8673], ["Ga", 0.7122, 0.7953, 0.7586], ["O", 0.6231, 0.0942, 0.5157], ["O", 0.5508, 0.7158, 0.5779], ["O", 0.3467, 0.9532, 0.9722], ["O", 0.8411, 0.9522, 0.4273], ["O", 0.5502, 0.2012, 0.7527], ["O", 0.2894, 0.1008, 0.4716], ["O", 0.9547, 0.2087, 0.7635], ["O", 0.8531, 0.5635, 0.4559], ["O", 0.4639, 0.1524, 0.4268], ["Ga", 0.4373, 0.1292, 0.5068], ["Ga", 0.0034, 0.8006, 0.6978], ["O", 0.8637, 0.2733, 0.536], ["Ga", 0.5285, 0.8046, 0.6281], ["O", 0.1927, 0.1656, 0.601], ["Ga", 0.095, 0.171, 0.4799], ["Ga", 0.3326, 0.563, 0.6204], ["O", 0.0664, 0.756, 0.8139], ["Al", 0.2569, 0.8844, 0.761], ["O", 0.1735, 0.3565, 0.4535], ["Ga", 0.7105, 0.6814, 0.5504], ["O", 0.6283, 0.545, 0.4273], ["O", 0.034, 0.7363, 0.4468], ["Al", 0.9209, 0.3685, 0.7434], ["O", 0.442, 0.3206, 0.5126], ["Al", 0.8071, 0.1095, 0.5196], ["O", 0.9871, 0.5281, 0.5209], ["O", 0.0639, 0.7562, 0.5318], ["O", 0.3413, 0.9201, 0.6319], ["Al", 0.03, 0.6065, 0.5703], ["O", 0.6043, 0.9873, 0.6256], ["O", 0.971, 0.0425, 0.5055], ["Al", 0.3209, 0.0151, 0.6778], ["Al", 0.6194, 0.0704, 0.5763], ["Al", 0.2622, 0.9856, 0.5845], ["O", 0.7102, 0.1937, 0.6781], ["Al", 0.2464, 0.1262, 0.8233], ["O", 0.034, 0.4483, 0.5996], ["Ga", 0.3274, 0.9274, 0.9094], ["O", 0.55, 0.3487, 0.9779], ["O", 0.1802, 0.0424, 0.7785], ["O", 0.0488, 0.8521, 0.9781], ["O", 0.7499, 0.75, 0.9781], ["O", 0.1169, 0.056, 0.4282], ["Al", 0.3345, 0.3321, 0.6911], ["Ga", 0.369, 0.2372, 0.6073], ["Ga", 0.7321, 0.9691, 0.6681], ["O", 0.6777, 0.9463, 0.7217], ["O", 0.6498, 0.0502, 0.978], ["Ga", 0.1011, 0.1504, 0.736], ["O", 0.9201, 0.9463, 0.6685], ["Ga", 0.0346, 0.0617, 0.6369], ["O", 0.0773, 0.9428, 0.5927], ["O", 0.3163, 0.5837, 0.5075], ["O", 0.8497, 0.45, 0.9781], ["Ga", 0.5617, 0.3886, 0.5537], ["O", 0.2082, 0.6492, 0.5875], ["O", 0.9749, 0.6444, 0.665], ["O", 0.606, 0.915, 0.794], ["O", 0.3136, 0.9035, 0.5389], ["O", 0.3069, 0.5763, 0.7505], ["O", 0.8951, 0.7647, 0.7436], ["O", 0.4934, 0.9229, 0.8861], ["O", 0.3925, 0.9664, 0.7276], ["Ga", 0.0321, 0.2788, 0.5722], ["O", 0.2705, 0.3101, 0.8134], ["Ga", 0.2081, 0.4386, 0.7723], ["O", 0.3725, 0.4606, 0.4263], ["Al", 0.4811, 0.9307, 0.833], ["O", 0.8655, 0.6771, 0.5884], ["O", 0.1721, 0.8199, 0.7183], ["Ga", 0.4455, 0.5989, 0.7132], ["O", 0.7791, 0.6436, 0.802], ["O", 0.6395, 0.2518, 0.589], ["O", 0.9373, 0.2862, 0.4563], ["O", 0.9497, 0.1506, 0.9781], ["O", 0.9796, 0.3519, 0.693], ["Al", 0.8079, 0.6383, 0.6399], ["Ga", 0.2719, 0.4093, 0.5016], ["O", 0.719, 0.2447, 0.4277], ["Ga", 0.2607, 0.7312, 0.5344], ["O", 0.2808, 0.7568, 0.4286], ["Al", 0.6616, 0.5267, 0.7812], ["O", 0.1494, 0.0776, 0.6845], ["O", 0.4186, 0.4157, 0.5935], ["O", 0.0214, 0.4951, 0.7721], ["O", 0.4926, 0.4126, 0.7017], ["O", 0.3903, 0.1858, 0.6634], ["O", 0.451, 0.6476, 0.9776], ["O", 0.7934, 0.0059, 0.5656], ["O", 0.5895, 0.6527, 0.7461], ["O", 0.6906, 0.4991, 0.5295], ["Al", 0.9523, 0.6613, 0.7866], ["O", 0.3352, 0.8425, 0.8103], ["Ga", 0.7674, 0.2926, 0.6319], ["Ga", 0.0501, 0.4681, 0.657], ["O", 0.431, 0.105, 0.8206], ["O", 0.4281, 0.667, 0.6591], ["O", 0.9279, 0.2016, 0.6162]]}, "definitions": "The barrier for holes is the channel's valence edge less the insulator's, and that for electrons is the insulator's conduction edge less the channel's. By our own rule, the glass's valence edge passes over one filled level for every 20 anions, which in oxides usually puts it 0.2 to 0.7 eV under the highest, and with nitrogen can put it further. Its conduction edge passes over up to as many empty levels that are spread over fewer than ten atoms.", "run_times": ["r²SCAN and HSE06 on the channel's crystal in our DFT code (8 atoms): 9 s on 16 vCPUs (AMD EPYC).", "melt, quench and vibrations of the glass with PET-MAD, 6 runs (125 atoms): 1,431 to 3,516 s each on 4 vCPUs (AMD EPYC, Intel Xeon).", "r²SCAN relaxation of the glass in our DFT code, 6 runs (125 atoms): 185 to 654 s each on 16 vCPUs (AMD EPYC, Intel Xeon).", "levels of the glass in our DFT code, once with HSE06 and twice with dielectric-dependent PBE0, 6 runs (125 atoms): 289 to 630 s each on 16 vCPUs (AMD EPYC, Intel Xeon).", "melt and quench of the insulator on the channel with PET-MAD, 10 runs (250 atoms): 720 to 1,575 s each on 16 vCPUs (AMD EPYC, Intel Xeon).", "r²SCAN relaxation of the stack in our DFT code, 10 runs (250 atoms): 101 to 225 s each on 16 vCPUs (AMD EPYC, Intel Xeon)."]}